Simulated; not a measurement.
{"formula": "Sb2O3", "space_group": "P2_1/c", "property": "Mössbauer parameters", "of": {"nucleus": "121Sb"}, "method": {"name": "r²SCAN", "program": "dft", "known_error": "In our tests its isomer shifts missed 16 measured ones by 0.5 mm/s on average, and its quadrupole couplings missed 83 measured ones of various elements, three of them Sb's, by 10% in the median."}, "notes": ["The parameters are for atoms at rest. Velocities are for the γ ray of 37.13 keV. The coupling is eQVzz, for the ground level's tabulated quadrupole moment Q of −543 mb (Stone, IAEA, INDC(NDS)-0833, 2021). A site's number counts its element's sites in the structure's order.", "The isomer shift is against InSb, from the density at the nucleus by a straight line that is fitted to the measured shifts of 16 sites. In our tests that line put InSb itself at +0.47 mm/s, and not at zero. How well it ranks similar crystals hasn't been tested.", "Spin–orbit coupling is left out, which can move the gradients at and beside Sb. In our tests it moved some heavy elements' by next to nothing, and Bi's in Bi₂Se₃ by over half.", "The remaining notes are on the crystal's structure and ground state.", "The gap in r²SCAN is typically 20 to 30% too narrow, by our tests."], "values": {"sites": {"Sb1": {"isomer_shift_mm_per_s": -3.12, "quadrupole_coupling_mm_per_s": 17.36, "Vzz_1e21_V_per_m2": -39.6, "asymmetry": 0.3, "Vzz_axis": "at 52° to its shortest bond (to O)"}, "Sb2": {"isomer_shift_mm_per_s": -3.43, "quadrupole_coupling_mm_per_s": 15.96, "Vzz_1e21_V_per_m2": -36.4, "asymmetry": 0.14, "Vzz_axis": "at 53° to its shortest bond (to O)"}}, "mean_isomer_shift_mm_per_s": -3.28}, "structure": {"cell": {"a": 8.232, "b": 4.834, "c": 10.706, "beta": 121}, "sites": [["Sb", "4e", 0.0866, 0.1837, 0.3977], ["Sb", "4e", 0.396, 0.6506, 0.3029], ["O", "4e", 0.0967, 0.6583, 0.8049], ["O", "4e", 0.1557, 0.6092, 0.107], ["O", "4e", 0.4486, 0.0404, 0.2839]], "relaxed_in": "r²SCAN", "starting_structure": "a calculated one from the Materials Project"}, "ground_state": {"method": "r²SCAN", "program": "dft", "energy_above_hull_meV_per_atom": 18, "magnetic_order": "none"}, "notes_on_the_results": {"notes": ["By Löwdin's projections, Sb1's valence shell holds 1.68 s and 1.92 p electrons, of which the p orbital along the axis of Vzz holds 0.88 electrons, and the two across it 0.52 each on average; Sb2's valence shell holds 1.69 s and 1.91 p electrons, of which the p orbital along the axis of Vzz holds 0.86 electrons, and the two across it 0.53 each on average. These counts move charge from anions to cations, so they compare only between sites with like neighbours, and to about 0.03 electron. In our tests such counts followed large changes of a gradient, but not always those of about 10%. In a few test crystals an s electron was worth about −19 mm/s of shift, and a p electron +1.", "The remaining notes are on the crystal's structure and ground state.", "The crystal lies 18 meV per atom above another structure of this formula, a measured one (COD 9007609) in space group Fd-3m, made of separate Sb₄O₆ molecules."]}, "run_times": {"this_property": ["r²SCAN single point with electric field gradients (20 atoms, 120 k-points): 13 s on 16 vCPUs (Intel Xeon).", "r²SCAN single point (20 atoms, 120 k-points): 11 s on 16 vCPUs (Intel Xeon).", "Together these used 6.4 vCPU-minutes."]}}